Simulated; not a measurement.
{"title": "HfBr₄ leaving (*Br)₂(*O)₂HfBr₂, on bare amorphous HfO₂ (after 4 HBr)", "sort": "desorption of a product", "process": "chemical etching, by neutral molecules or atoms in a vacuum, with no ions, light or solvent", "equation": "(*Br)₂(*O)₂HfBr₂ → the surface without it + HfBr₄(g)", "notation": "A star marks an atom that is bound to the rest of the solid, a dot a dangling bond, and (g) one molecule or atom in the gas.", "surface": "bare amorphous HfO₂. The surface had already been through *Hf + *O + HBr(g) → *Hf–Br + *O–H. Then came *HfBr + *O + HBr(g) → *HfBr–Br + *O–H. Then came *HfBr₂ + *O + HBr(g) → *HfBr₂–Br + *O–H. Then came *HfBr₃ + *O + HBr(g) → *HfBr₃–Br + *O–H. Each earlier step gave the lowest such product that a search found, whatever its barrier. A freer search of one of those steps ended with another bond broken, and the search for this step didn't start from that form, whatever its energy.", "series": [{"series": "A surface atom desorbs with its end groups (the earlier steps: 4 × HBr on one cation; what leaves with it: Br₄)", "what_changes": "the surface and its site", "here": "bare amorphous HfO₂; Hf"}, {"series": "A surface atom desorbs with its end groups (the surface: bare amorphous HfO₂; the earlier steps: 4 × HX on one Hf; what leaves with it: X₄; the atom: Hf)", "what_changes": "the halogen X", "here": "Br"}], "method": {"slab": "The slab was cut from a glass that the learned potential PET-MAD-S 1.6 quenched from the melt, and that r²SCAN+rVV10 relaxed to zero stress. Its lower part is held, and carries three split water molecules. That potential placed the water, and annealed the slab, and r²SCAN+rVV10 then chose among several forms. For this record DFT relaxed all but the 49 held atoms of the slab's 101 (Hf₂₈H₁₀O₅₉Br₄), in a periodic cell of 11.05 by 10.82 Å at 92° (1.19 nm²) that is 27.5 Å high.", "dft": "Plane-wave PAW DFT, with a cutoff of 540 eV (around which the plane waves fade out), the Γ point alone, Gaussian smearing of 0.01 eV and a dipole correction. Each gas is one molecule in a box, at the same cutoff. Structures were converged on r²SCAN+rVV10's own forces, to 0.03 eV/Å unless a doubt says otherwise, by our optimiser, in which a learned potential only chooses the next point. Each energy is then a single point with a search for lower electronic states, magnetic ones included. The values in HSE06-D3(BJ), rev-vdW-DF2, RPBE and ωB97M-V are such single points on r²SCAN+rVV10's structures, and not those methods' own minima or saddles. RPBE has no dispersion term, so can put a state that dispersion binds, as it does a large adsorbed molecule, far too high.", "search": "Paths were searched with the potential PET-MAD (PET-MAD-S 1.6, learned from r²SCAN without spin), with D3(BJ) added. From 1 choice of reacting atoms it relaxed 106 poses with the bonds half made, tried to climb from 13 of them to saddles, and drove the bonds from 10 other starts, and found 8 paths, repeats included. 4 of the lowest paths were then tried in DFT. The record gives the lowest, preferring those without side reactions. Each saddle has a negative curvature in DFT, and was followed down on both sides. A lower path, or another reaction altogether, may exist. Beside those counts, a second search from 35 new starts, with another learned potential, offered DFT two further paths. The lowest product was also sought by a second search, from new starts. DFT also relaxed another form of the surface before the step, which was built with the same rearrangement as in one of the step's products.", "zero_point_terms": "They are harmonic, from the vibrations of 18 atoms at and around the reacting bonds, with all the others held.", "warnings": "The optimiser's points go through the program's interface for dynamics, which can warn of a trajectory's energy whenever the search jumps to an unrelated structure. A real change of electronic state at a given structure shows against its single point, and is then listed as a doubt."}, "known_errors": ["This sort of step hasn't been checked against measurements. Where 17 saddles from the same search were set against experiments, mostly for small molecules on silicon and metals, r²SCAN+rVV10's energy from the gas was off by 0.38 eV on average (70% of their mean size), and too low in 16.", "In a random 44 steps with a whole barrier, a harder search from another seed moved that by a mean 0.04 eV (3%), and lowered no highest saddle by over 0.05 eV, but in two it found only a barrier 0.3 or 0.5 eV (5 or 48%) higher. Of eight with a partial or stray path, it lowered one by 1.05 eV (75% of those barriers' mean). Of 11 with no barrier, it gave a saddle in one. ", "Energies are electronic ones, extrapolated to no smearing, with no zero-point, thermal or entropy terms and no spin–orbit coupling. They hold for this slab and coverage, and the slab's size wasn't varied for this case.", "A surface that earlier steps prepared may not be in its lowest form. "], "doubts": ["This is one patch of 1.2 nm² of one glass, whose sites differ from each other and from other patches'.", "Some of these results are doubtful; see the notes after them."], "reacting_bonds": {"mechanism_searched": "The reacting Hf atom and its Br₄ are drawn away from every atom that holds them. They may rest on others before they desorb.", "site_and_mechanism": "directly", "bonds_to_break": ["Hf84–O70", "Hf84–O81", "Br94–Hf71", "Br100–Hf71", "Br100–Hf74"]}, "outcome": "Three saddles were found on the path. The step's largest rise is from intermediate 3 to the products apart. The group first moves to another site (O72–Hf84 and Hf79–Br98 formed), so the saddles are those of that move, and not of its leaving.", "values": [{"quantity": "barrier, for a move to another site"}, {"quantity": "reverse barrier, for a move to another site"}, {"quantity": "largest rise", "definition": "Each method's own largest rise from one state to a later one, between the reactants and the products, among the states that it calculated. In r²SCAN+rVV10 it's from intermediate 3 to the products apart.", "eV": {"r²SCAN+rVV10": 2.61, "HSE06-D3(BJ)": 2.91, "rev-vdW-DF2": 2.16, "RPBE": 0.83, "ωB97M-V": 2.83}, "agreement": "The slab's 4 methods with dispersion span 0.75 eV, or 29% of r²SCAN+rVV10's value.", "zero_point_term_to_add_eV": {"r²SCAN+rVV10": -0.01}}, {"quantity": "reaction energy", "definition": "The energy of the products apart less that of the surface before the step. It's negative where the step releases energy. The surface after is the lowest of 3 relaxed forms.", "eV": {"r²SCAN+rVV10": 2.34, "HSE06-D3(BJ)": 2.72, "rev-vdW-DF2": 1.81, "RPBE": -0.27, "ωB97M-V": 2.57}, "agreement": "The slab's 4 methods with dispersion agree on the sign, and span 0.91 eV, or 39% of r²SCAN+rVV10's value. RPBE, without dispersion, has the opposite sign to r²SCAN+rVV10.", "zero_point_term_to_add_eV": {"r²SCAN+rVV10": -0.02}}, {"quantity": "reaction energy before anything leaves, for a move to another site"}, {"quantity": "desorption energy of what leaves", "definition": "The energy of the products apart less that of the path's end. It includes the surface's relaxation afterwards, and no barrier to it was searched for.", "eV": {"r²SCAN+rVV10": 1.98, "HSE06-D3(BJ)": 2.23, "rev-vdW-DF2": 1.61, "RPBE": 0.37, "ωB97M-V": 2.17}, "agreement": "The slab's 4 methods with dispersion agree on the sign, and span 0.62 eV, or 31% of r²SCAN+rVV10's value. RPBE, without dispersion, has the same sign as r²SCAN+rVV10.", "zero_point_term_to_add_eV": {"r²SCAN+rVV10": -0.02}}, {"quantity": "reaction energy, from a lower form of the surface", "definition": "The reaction energy, but counted from another form of the surface before the step, which lies 0.20 eV lower in r²SCAN+rVV10 (with O66–Hf74 and O81–H97 formed, and O66–Hf73, Hf74–Br100, O78–H97 and Hf79–O81 parted). This case's series take this value.", "eV": {"r²SCAN+rVV10": 2.54, "HSE06-D3(BJ)": 2.95, "rev-vdW-DF2": 2.02, "RPBE": 0.31, "ωB97M-V": 2.75}, "agreement": "The slab's 4 methods with dispersion agree on the sign, and span 0.93 eV, or 37% of r²SCAN+rVV10's value. RPBE, without dispersion, has the same sign as r²SCAN+rVV10."}], "notes": ["Where two minima follow each other on the path, the saddle between them wasn't located. They can differ in conformation or in bonding.", "A separate search over sites and conformers found no product of this equation alone that lies more than 0.05 eV below this path's."], "states": {"about": "All of these are r²SCAN+rVV10's, unless a key names another method. An atom's number is its place in the cell, and a bonded neighbour is any atom within about 1.3 times the sum of the covalent radii, which at a saddle can be a mere contact. Energies count from the surface before the step, with any arriving gas far away. An imaginary wavenumber is from DFT's curvature along a direction that the optimiser's model gave, so its size is a lower limit. Stiff vibrations are the harmonic ones above 1300 cm⁻¹, of the atoms around the reacting bonds alone. A slab's gap and edges are those of the whole thin slab at its k-points, surface states and underside included, so they aren't the material's own. Where a molecule has no bound empty level, its LUMO is a state of its box. The dipole is the whole cell's, and is positive where its positive end is on top.", "in_order": [{"state": "the surface before the step", "is": "a minimum", "energy_eV": 0.0, "lengths_Å": {"Hf84–O70": 2.04, "Hf84–O81": 1.95, "Br94–Hf71": 2.71, "Br100–Hf71": 2.84, "Br100–Hf74": 3.22}, "stiff_vibrations_per_cm": [3598, 3640], "bonded_neighbours_Å": {"O70": "Hf84 2.04, Hf55 2.04, Hf71 2.15", "Hf71": "O80 2.06, O56 2.08, O61 2.13, O70 2.15, O67 2.30, Br94 2.71, Br100 2.84", "Hf74": "O72 1.90, O77 1.93, O58 1.98, O82 2.05, Br100 3.22", "O81": "Hf84 1.95, Hf55 2.21, Hf79 2.36", "Hf84": "O81 1.95, O70 2.04, Br98 2.48, Br96 2.66, Br100 2.67, Br94 3.19", "Br94": "Hf71 2.71, Hf84 3.19", "Br100": "Hf84 2.67, Hf71 2.84, Hf74 3.22"}, "bader_charges_e": {"O70": -1.34, "Hf71": 2.66, "Hf74": 2.6, "O81": -1.32, "Hf84": 2.44, "Br94": -0.68, "Br100": -0.67}, "gap_eV": {"r²SCAN+rVV10": 3.85, "HSE06-D3(BJ)": 4.74}, "band_edges_from_the_vacuum_eV": {"r²SCAN+rVV10": {"highest_filled": -7.01, "lowest_empty": -3.16}, "HSE06-D3(BJ)": {"highest_filled": -7.52, "lowest_empty": -2.78}}, "dipole_e_Å": -0.67}, {"state": "the path's start", "is": "a minimum", "energy_eV": 0.0, "lengths_Å": {"Hf84–O70": 2.04, "Hf84–O81": 1.95, "Br94–Hf71": 2.72, "Br100–Hf71": 2.84, "Br100–Hf74": 3.22}}, {"state": "saddle 1", "is": "a saddle", "energy_eV": 0.59, "lengths_Å": {"Hf84–O70": 2.73, "Hf84–O81": 1.97, "Br94–Hf71": 4.72, "Br100–Hf71": 2.84, "Br100–Hf74": 3.58}, "imaginary_wavenumber_per_cm": 39, "stiff_vibrations_per_cm": [3576, 3608], "bonded_neighbours_Å": {"O70": "Hf55 1.98, Hf71 2.01", "Hf71": "O56 2.00, O70 2.01, O80 2.07, O61 2.12, O67 2.32, Br100 2.84", "Hf74": "O72 1.92, O77 1.94, O58 2.01, O82 2.09, O66 2.30", "O81": "Hf84 1.97, Hf55 2.12, Hf79 2.47", "Hf84": "O81 1.97, Br94 2.49, Br96 2.59, Br98 2.60, Br100 2.78", "Br94": "Hf84 2.49", "Br100": "Hf84 2.78, Hf71 2.84"}, "bader_charges_e": {"O70": -1.32, "Hf71": 2.66, "Hf74": 2.63, "O81": -1.33, "Hf84": 2.38, "Br94": -0.58, "Br100": -0.67}, "gap_eV": {"r²SCAN+rVV10": 4.14, "HSE06-D3(BJ)": 4.98}, "dipole_e_Å": -0.77, "other_bonds_since_the_reactants": "O66–Hf74 formed"}, {"state": "intermediate 1", "is": "a minimum", "energy_eV": 0.5, "lengths_Å": {"Hf84–O70": 3.44, "Hf84–O81": 1.9, "Br94–Hf71": 4.9, "Br100–Hf71": 2.92, "Br100–Hf74": 3.83}, "other_bonds_since_the_reactants": "O66–Hf74 formed, and O66–Hf73 and Hf79–O81 parted"}, {"state": "saddle 2", "is": "a saddle", "energy_eV": 0.62, "lengths_Å": {"Hf84–O70": 3.52, "Hf84–O81": 1.94, "Br94–Hf71": 5.09, "Br100–Hf71": 3.41, "Br100–Hf74": 3.92}, "imaginary_wavenumber_per_cm": 27, "stiff_vibrations_per_cm": [3669, 3832], "bonded_neighbours_Å": {"O70": "Hf71 1.94, Hf55 1.97", "Hf71": "O70 1.94, O56 2.01, O80 2.06, O61 2.06, O67 2.30", "Hf74": "O72 1.93, O77 1.94, O58 2.02, O82 2.11, O66 2.23", "O81": "Hf84 1.94, Hf55 2.12, Hf79 2.41", "Hf84": "O81 1.94, Br94 2.47, Br96 2.56, Br98 2.59, Br100 2.73", "Br94": "Hf84 2.47", "Br100": "Hf84 2.73"}, "bader_charges_e": {"O70": -1.29, "Hf71": 2.66, "Hf74": 2.64, "O81": -1.32, "Hf84": 2.37, "Br94": -0.56, "Br100": -0.69}, "gap_eV": {"r²SCAN+rVV10": 4.09, "HSE06-D3(BJ)": 4.92}, "dipole_e_Å": -0.62, "other_bonds_since_the_reactants": "O66–Hf74 formed"}, {"state": "intermediate 2", "is": "a minimum", "energy_eV": 0.03, "lengths_Å": {"Hf84–O70": 4.25, "Hf84–O81": 1.98, "Br94–Hf71": 6.24, "Br100–Hf71": 5.16, "Br100–Hf74": 4.77}, "other_bonds_since_the_reactants": "O66–Hf74, O78–Hf84 and Hf79–Br98 formed, and O66–Hf73 parted"}, {"state": "intermediate 3", "is": "a minimum", "energy_eV": -0.27, "lengths_Å": {"Hf84–O70": 4.08, "Hf84–O81": 2.09, "Br94–Hf71": 7.93, "Br100–Hf71": 4.83, "Br100–Hf74": 5.24}, "stiff_vibrations_per_cm": [3380, 3734], "bonded_neighbours_Å": {"O70": "Hf71 1.91, Hf55 1.99", "Hf71": "O70 1.91, O56 1.98, O61 2.05, O80 2.08, O67 2.21", "Hf74": "O77 1.93, O72 2.00, O58 2.01, O82 2.12, O66 2.13", "O81": "Hf55 2.03, Hf84 2.09, Hf79 2.23", "Hf84": "O81 2.09, O72 2.15, Br100 2.50, Br94 2.53, Br96 2.61, Br98 2.78", "Br94": "Hf84 2.53", "Br100": "Hf84 2.50"}, "bader_charges_e": {"O70": -1.29, "Hf71": 2.65, "Hf74": 2.67, "O81": -1.32, "Hf84": 2.44, "Br94": -0.63, "Br100": -0.59}, "gap_eV": {"r²SCAN+rVV10": 3.59, "HSE06-D3(BJ)": 4.45}, "dipole_e_Å": -1.11, "other_bonds_since_the_reactants": "O66–Hf74, O72–Hf84 and Hf79–Br98 formed, and O66–Hf73 parted"}, {"state": "saddle 3", "is": "a saddle", "energy_eV": 0.37, "lengths_Å": {"Hf84–O70": 4.22, "Hf84–O81": 3.45, "Br94–Hf71": 8.19, "Br100–Hf71": 5.07, "Br100–Hf74": 5.14}, "imaginary_wavenumber_per_cm": 22, "stiff_vibrations_per_cm": [3676, 3692], "bonded_neighbours_Å": {"O70": "Hf71 1.91, Hf55 1.99", "Hf71": "O70 1.91, O56 1.99, O61 2.05, O80 2.07, O67 2.17", "Hf74": "O77 1.95, O58 1.99, O66 2.07, O72 2.11, O82 2.15, O51 2.47", "O81": "Hf55 1.92, Hf79 2.15", "Hf84": "O72 1.99, Br94 2.47, Br100 2.50, Br96 2.54, Br98 2.75", "Br94": "Hf84 2.47", "Br100": "Hf84 2.50"}, "bader_charges_e": {"O70": -1.28, "Hf71": 2.64, "Hf74": 2.69, "O81": -1.28, "Hf84": 2.36, "Br94": -0.57, "Br100": -0.59}, "gap_eV": {"r²SCAN+rVV10": 4.17, "HSE06-D3(BJ)": 5.04}, "dipole_e_Å": -0.74, "other_bonds_since_the_reactants": "O51–Hf74, O66–Hf74, O72–Hf84 and Hf79–Br98 formed, and O66–Hf73 parted"}, {"state": "the path's end", "is": "a minimum", "energy_eV": 0.36, "lengths_Å": {"Hf84–O70": 4.21, "Hf84–O81": 3.8, "Br94–Hf71": 8.26, "Br100–Hf71": 5.27, "Br100–Hf74": 5.15}, "stiff_vibrations_per_cm": [3689, 3709], "bonded_neighbours_Å": {"O70": "Hf71 1.91, Hf55 1.99", "Hf71": "O70 1.91, O56 1.99, O61 2.05, O80 2.07, O67 2.16", "Hf74": "O77 1.96, O58 2.00, O66 2.08, O72 2.15, O82 2.15, O51 2.33", "O81": "Hf55 1.92, Hf79 2.15", "Hf84": "O72 1.97, Br94 2.48, Br100 2.49, Br96 2.53, Br98 2.78", "Br94": "Hf84 2.48", "Br100": "Hf84 2.49"}, "bader_charges_e": {"O70": -1.28, "Hf71": 2.64, "Hf74": 2.7, "O81": -1.28, "Hf84": 2.36, "Br94": -0.58, "Br100": -0.59}, "gap_eV": {"r²SCAN+rVV10": 4.27, "HSE06-D3(BJ)": 5.15}, "dipole_e_Å": -0.71, "other_bonds_since_the_reactants": "O51–Hf74, O66–Hf74, O72–Hf84 and Hf79–Br98 formed, and O66–Hf73 parted"}, {"state": "the surface after the step", "is": "a minimum", "stiff_vibrations_per_cm": [3826, 3850], "bonded_neighbours_Å": {"O70": "Hf71 1.93, Hf55 2.01", "Hf71": "O70 1.93, O56 1.99, O61 2.03, O80 2.07, O67 2.22", "Hf74": "O77 1.95, O72 1.96, O58 2.02, O66 2.11, O82 2.16", "O81": "H97 0.96, Hf55 2.08, Hf79 2.29"}, "bader_charges_e": {"O70": -1.31, "Hf71": 2.65, "Hf74": 2.65, "O81": -1.3}, "gap_eV": {"r²SCAN+rVV10": 4.46, "HSE06-D3(BJ)": 5.53}, "band_edges_from_the_vacuum_eV": {"r²SCAN+rVV10": {"highest_filled": -6.42, "lowest_empty": -1.96}, "HSE06-D3(BJ)": {"highest_filled": -7.13, "lowest_empty": -1.6}}, "dipole_e_Å": 0.08, "other_bonds_since_the_reactants": "O66–Hf74 and O81–H97 formed, and O66–Hf73 and O78–H97 parted"}, {"state": "the leaving gas", "is": "a molecule of HfBr₄", "bonded_neighbours_Å": {"Hf84": "Br94 2.45, Br96 2.45, Br100 2.45, Br98 2.45", "Br94": "Hf84 2.45", "Br100": "Hf84 2.45"}, "bader_charges_e": {"Hf84": 2.22, "Br94": -0.56, "Br100": -0.56}, "homo_lumo_gap_eV": {"r²SCAN+rVV10": 5.02, "HSE06-D3(BJ)": 5.81}}]}, "structures": {"about": "Positions in Å of the reacting groups and the atoms that hold them, with the vacuum along +z. The minima and saddles are r²SCAN+rVV10's. The slab is periodic in its plane, so two bonded atoms may be printed a cell apart.", "the path's start": "O51 3.76 2.80 14.47; Hf55 5.22 3.34 15.72; O56 6.83 6.78 13.46; O58 4.43 0.09 14.69; O61 8.37 4.72 14.77; O66 6.60 2.00 15.09; O67 7.94 8.69 14.85; O70 6.05 5.12 16.27; Hf71 7.44 6.52 15.43; O72 4.70 2.03 17.11; Hf74 5.03 0.23 16.58; O77 6.91 -0.17 16.79; Hf79 1.94 3.24 15.11; O80 9.47 6.80 15.64; O81 3.47 4.52 16.37; O82 3.24 -0.74 16.86; Hf84 4.49 5.85 17.37; Br94 7.32 7.13 18.07; Br96 2.31 7.13 18.20; Br98 4.83 4.65 19.52; Br100 5.01 7.94 15.78", "saddle 1": "O51 3.78 2.91 14.52; Hf55 5.23 3.70 15.74; O56 6.76 6.84 13.46; O58 4.43 0.23 14.60; O61 8.36 4.74 14.68; O66 6.43 2.08 15.10; O67 7.96 8.72 14.85; O70 6.26 5.26 16.40; Hf71 7.41 6.52 15.33; O72 4.77 2.42 17.18; Hf74 5.15 0.70 16.42; O77 6.92 0.00 16.80; Hf79 1.92 3.27 15.08; O80 9.42 6.81 15.70; O81 3.50 4.84 16.17; O82 3.42 -0.42 16.76; Hf84 3.98 5.85 17.79; Br94 5.65 5.40 19.57; Br96 2.41 7.77 18.54; Br98 2.21 4.33 18.92; Br100 5.33 7.97 16.59", "saddle 2": "O51 3.79 2.94 14.57; Hf55 5.22 3.79 15.83; O56 6.74 6.85 13.45; O58 4.43 0.23 14.59; O61 8.42 4.76 14.59; O66 6.39 2.14 15.14; O67 7.94 8.69 14.88; O70 6.44 5.25 16.35; Hf71 7.49 6.47 15.28; O72 4.84 2.48 17.26; Hf74 5.14 0.78 16.39; O77 6.84 -0.07 16.78; Hf79 1.92 3.26 15.11; O80 9.48 6.79 15.70; O81 3.38 4.75 16.29; O82 3.38 -0.32 16.75; Hf84 3.36 5.65 18.02; Br94 5.17 5.21 19.63; Br96 1.52 7.32 18.63; Br98 1.86 3.72 18.86; Br100 4.78 7.72 16.93", "saddle 3": "O51 3.89 2.77 14.66; Hf55 5.08 4.28 15.75; O56 6.77 6.89 13.41; O58 4.54 0.15 14.55; O61 8.41 4.77 14.66; O66 6.38 2.53 15.24; O67 7.95 8.69 14.90; O70 6.17 5.86 16.28; Hf71 7.57 6.57 15.19; O72 4.73 2.92 17.35; Hf74 5.08 1.20 16.16; O77 6.66 0.18 16.62; Hf79 1.97 3.27 15.16; O80 9.56 6.83 15.71; O81 3.25 4.87 15.80; O82 3.43 -0.05 16.71; Hf84 3.81 3.63 18.96; Br94 3.76 1.94 20.77; Br96 2.30 5.67 19.10; Br98 1.63 2.37 17.85; Br100 5.85 4.89 19.66", "the path's end": "O51 3.91 2.70 14.72; Hf55 5.10 4.30 15.72; O56 6.77 6.89 13.41; O58 4.56 0.10 14.55; O61 8.42 4.78 14.66; O66 6.40 2.56 15.24; O67 7.95 8.69 14.90; O70 6.19 5.86 16.30; Hf71 7.58 6.57 15.20; O72 4.77 2.97 17.35; Hf74 5.05 1.24 16.12; O77 6.65 0.20 16.60; Hf79 1.98 3.27 15.14; O80 9.57 6.83 15.71; O81 3.29 4.93 15.54; O82 3.42 -0.03 16.71; Hf84 3.96 3.58 19.03; Br94 3.76 1.80 20.75; Br96 2.64 5.73 18.98; Br98 1.70 2.45 17.86; Br100 6.06 4.64 19.85"}, "notes_on_the_results": {"doubts": ["By the surface after the step, O78–H97 parted too. The equation doesn't show that, and the energies include it.", "Another proposed path, which might be lower, came to nothing in DFT. It reacted in another way first."]}, "run_times": ["search for the lowest product with the learned potential PET-MAD and D3(BJ), 7 runs (95 to 101 atoms): 274 to 505 s each on 16 vCPUs (AMD EPYC, Intel Xeon).", "r²SCAN+rVV10 relaxation, with the learned potential PET-MAD choosing the steps, 19 runs (93 to 101 atoms): 45 to 278 s each on 16 vCPUs (AMD EPYC, AMD EPYC 9755, Intel Xeon).", "r²SCAN+rVV10 single point, with a search for lower electronic states, 28 runs (93 to 101 atoms): 76 to 835 s each on 16 vCPUs (AMD EPYC, AMD EPYC 9755, Intel Xeon).", "r²SCAN+rVV10 relaxation of a molecule in the DFT code, with the learned potential PET-MAD choosing the steps, 3 runs (2 to 5 atoms): 13 to 43 s each on 8 vCPUs (AMD EPYC, Intel Xeon).", "r²SCAN+rVV10 single point of a molecule in the DFT code, with a search for lower electronic states, 3 runs (2 to 5 atoms): 16 to 28 s each on 8 vCPUs (AMD EPYC).", "relaxations with the learned potential PET-MAD and D3(BJ) (101 atoms): 159 s on 8 vCPUs (Intel Xeon).", "search for the step's paths with the learned potential PET-MAD and D3(BJ) (101 atoms): 5,511 s on 16 vCPUs (AMD EPYC).", "starts for a second search with the learned potential PET-MAD and D3(BJ) (101 atoms): 202 s on 8 vCPUs (Intel Xeon).", "searches for saddles and their ends with a learned potential, and not DFT (101 atoms): 152 s on one shared H100.", "single points on a second search's paths with the learned potential PET-MAD and D3(BJ) (101 atoms): 146 s on 4 vCPUs (AMD EPYC).", "r²SCAN+rVV10 search for saddles and their ends in the DFT code, with the learned potential PET-MAD choosing the steps (101 atoms): 3,131 s on 16 vCPUs (AMD EPYC).", "first guesses at the step's saddles with the learned potential PET-MAD and D3(BJ) (101 atoms): 405 s on 16 vCPUs (AMD EPYC).", "relaxations with a learned potential, and not DFT (96 atoms): 15 s on one shared H100.", "checks of the proposed structures with the learned potential PET-MAD and D3(BJ) (101 atoms): 42 s on 8 vCPUs (AMD EPYC).", "rev-vdW-DF2 single point of a molecule in the DFT code, with a search for lower electronic states (5 atoms): 16 s on 8 vCPUs (AMD EPYC).", "RPBE single point of a molecule in the DFT code, with a search for lower electronic states (5 atoms): 10 s on 8 vCPUs (Intel Xeon).", "HSE06-D3(BJ) single point of a molecule in the DFT code, with a search for lower electronic states (5 atoms): 24 s on 8 vCPUs (Intel Xeon).", "ωB97M-V single point of a molecule in the DFT code, with a search for lower electronic states (5 atoms): 61 s on 8 vCPUs (Intel Xeon).", "rev-vdW-DF2 single point, with a search for lower electronic states, 2 runs (101 atoms): 93 to 127 s each on 16 vCPUs (AMD EPYC 9755, Intel Xeon).", "RPBE single point, with a search for lower electronic states, 2 runs (101 atoms): 78 to 88 s each on 16 vCPUs (AMD EPYC 9755, Intel Xeon).", "HSE06-D3(BJ) single point, with a search for lower electronic states (101 atoms): 1,303 s on 16 vCPUs (Intel Xeon).", "ωB97M-V single point, with a search for lower electronic states (101 atoms): 2,752 s on 16 vCPUs (AMD EPYC).", "rev-vdW-DF2 single points on 6 structures in the DFT code, with a search for lower electronic states (101 atoms): 357 s on 16 vCPUs (AMD EPYC).", "RPBE single points on 6 structures in the DFT code, with a search for lower electronic states (101 atoms): 428 s on 16 vCPUs (Intel Xeon).", "HSE06-D3(BJ) single points on 6 structures in the DFT code, with a search for lower electronic states (101 atoms): 3,938 s on 16 vCPUs (Intel Xeon).", "ωB97M-V single points on 6 structures in the DFT code, with a search for lower electronic states (101 atoms): 12,971 s on 16 vCPUs (Intel Xeon).", "r²SCAN+rVV10 force constants by finite differences in the DFT code, 7 runs (96 to 101 atoms): 1,365 to 2,255 s each on 16 vCPUs (AMD EPYC 9755, Intel Xeon 6975P-C).", "r²SCAN+rVV10 force constants by finite differences in the DFT code (5 atoms): 82 s on 8 vCPUs (AMD EPYC).", "HSE06-D3(BJ) single point, with a search for lower electronic states (101 atoms): 18 s on one H100.", "ωB97M-V single point, with a search for lower electronic states (101 atoms): 51 s on one H100."]}